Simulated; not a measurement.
{"formula": "C13H11CdCl2NO5", "space_group": "P2_1", "property": "Bader charges", "method": {"name": "r²SCAN+rVV10, with Bader's analysis of the density", "program": "our DFT code", "known_error": "In our tests on over 100 crystals, our DFT code's and VASP's mean charges of an element differed by 0.01 e in the median, and by about 0.3 e at most, in perchlorates, where our DFT code's match a calculation with all the electrons."}, "notes": ["Sites are numbered by element in the order of the structure's list, and are given only where an element's atoms differ by 0.05 e or more.", "A Bader charge is not an oxidation state: in a salt it's usually smaller, and in an alloy it also counts how the atoms share the space.", "Our own script averages the atoms' charges, and gives any maximum of the density on a bond between two like atoms of a non-metal or metalloid to those atoms.", "The remaining notes are on the crystal's structure and ground state.", "The gap in r²SCAN+rVV10 is typically 20 to 30% too narrow, by our tests."], "structure": {"cell": {"a": 7.793, "b": 6.932, "c": 13.344, "beta": 103.75}, "sites": [["N", "2a", 0.0196, 0.0109, 0.3473], ["H", "2a", 0.0558, 0.29, 0.3005], ["H", "2a", 0.0222, 0.2329, 0.6082], ["H", "2a", 0.1354, 0.0152, 0.4036], ["H", "2a", 0.0897, 0.9139, 0.125], ["H", "2a", 0.2195, 0.4414, 0.1104], ["H", "2a", 0.2374, 0.7924, 0.8268], ["H", "2a", 0.3188, 0.2126, 0.7304], ["H", "2a", 0.3365, 0.0906, 0.8855], ["H", "2a", 0.3971, 0.3299, 0.2487], ["H", "2a", 0.3714, 0.5524, 0.2476], ["H", "2a", 0.3709, 0.5871, 0.9912], ["Cd", "2a", 0.4909, 0.6944, 0.4961], ["C", "2a", 0.0252, 0.0044, 0.9178], ["C", "2a", 0.0323, 0.6672, 0.7117], ["C", "2a", 0.0782, 0.3506, 0.6587], ["C", "2a", 0.1931, 0.6649, 0.7816], ["C", "2a", 0.196, 0.0008, -0.0031], ["C", "2a", 0.2079, 0.9512, 0.0998], ["C", "2a", 0.241, 0.3428, 0.7271], ["C", "2a", 0.3015, 0.5022, 0.7895], ["C", "2a", 0.3478, 0.0523, 0.9653], ["C", "2a", 0.3713, 0.9552, 0.17], ["C", "2a", 0.3851, 0.9392, 0.2842], ["C", "2a", 0.4756, 0.5024, 0.8628], ["C", "2a", 0.4891, 0.552, 0.9656], ["O", "2a", 0.0158, 0.0562, 0.8292], ["O", "2a", 0.1126, 0.4443, 0.0488], ["O", "2a", 0.3856, 0.4429, 0.2039], ["O", "2a", 0.3781, 0.7758, 0.3239], ["O", "2a", 0.403, 0.0984, 0.3313], ["Cl", "2a", 0.2487, 0.4369, 0.4672], ["Cl", "2a", 0.2951, 0.9455, 0.5621]], "relaxed_in": "r²SCAN+rVV10", "starting_structure": "a measured one from the Crystallography Open Database"}, "values": {"mean_charges_e": {"N": -1.36, "H": 0.3, "Cd": 1.27, "C": 0.34, "O": -1.25, "Cl": -0.66}, "charges_of_unlike_sites_e": {"H1": 0.18, "H2": 0.16, "H3": 0.5, "H4": 0.1, "H5": 0.66, "H6": 0.12, "H7": 0.12, "H8": 0.09, "H9": 0.62, "H10": 0.63, "H11": 0.09, "C1": 1.67, "C2": 0.47, "C3": 0.52, "C4": 0.03, "C5": -0.01, "C6": -0.01, "C7": 0.04, "C8": 0.0, "C9": -0.02, "C10": -0.04, "C11": 1.74, "C12": -0.01, "C13": -0.01}, "mean_basin_volumes_Å3": {"N": 13.5, "H": 4.4, "Cd": 15.0, "C": 9.5, "O": 17.3, "Cl": 30.9}}, "ground_state": {"method": "r²SCAN+rVV10", "program": "our DFT code", "energy_above_hull_meV_per_atom": 168, "magnetic_order": "none"}, "notes_on_the_results": {"notes": ["The remaining notes are on the crystal's structure and ground state.", "Its volume ends 7% smaller than in the measured structure from which it began. The calculation leaves out thermal and zero-point expansion."]}, "run_times": {"this_property": ["Our DFT code, r²SCAN+rVV10 single point with Bader charges (66 atoms, 60 k-points): 51 s on 16 vCPUs (AMD EPYC)."]}}